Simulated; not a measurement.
{"formula": "Ca2HgF6", "space_group": "Immm", "property": "electric field gradients and quadrupole couplings", "method": {"name": "r²SCAN", "program": "dft", "known_error": "These runs use's own PAW data, which differ from the ground state's."}, "notes": ["The gradients are for atoms at rest. Vzz is the tensor's principal value of largest size. A coupling is the size of eQVzz/h, for the isotope's tabulated quadrupole moment Q (Stone, IAEA, INDC(NDS)-0833, 2021). A site's number counts its element's sites in the structure's order.", "Spin–orbit coupling is left out, which can move the gradients at and beside Hg. In our tests it moved some heavy elements' by next to nothing, and Bi's in Bi₂Se₃ by over half.", "We haven't compared a gradient at Hg with measurement, so the known error doesn't cover it.", "The remaining notes are on the crystal's structure and ground state.", "The gap of a halide in r²SCAN is typically 25 to 35% too narrow, by our tests.", "With spin–orbit coupling a gap in r²SCAN is usually too narrow, so it needn't be nearer the real one than the gap without."], "caution": "Some of these results are doubtful; see the notes after them.", "values": {"sites": {"Ca": {"Vzz_1e21_V_per_m2": -0.058, "asymmetry": 0.82, "isotope": "43Ca", "quadrupole_coupling_size_MHz": 0.057, "highest_NQR_line_MHz": 0.011}, "Hg": {"Vzz_1e21_V_per_m2": 0.97, "asymmetry": 0.47, "Vzz_axis": "along c", "isotope": "201Hg", "quadrupole_coupling_size_MHz": 9.04, "highest_NQR_line_MHz": 4.68}, "F1": {"Vzz_1e21_V_per_m2": -3.11, "asymmetry": 0.8}, "F2": {"Vzz_1e21_V_per_m2": 3.02, "asymmetry": 0.0}}}, "structure": {"cell": {"a": 3.866, "b": 5.486, "c": 11.645}, "sites": [["Ca", "4i", 0, 0, 0.3325], ["Hg", "2a", 0, 0, 0], ["F", "4h", 0, 0.243, 0.5], ["F", "8l", 0, 0.2531, 0.1691]], "relaxed_in": "r²SCAN", "starting_structure": "a calculated one from the Alexandria database"}, "ground_state": {"method": "r²SCAN", "program": "dft", "energy_above_hull_meV_per_atom": 1, "magnetic_order": "none"}, "notes_on_the_results": {"notes": ["Where the asymmetry is near 1, Vzz's sign and axis say little."]}, "run_times": {"this_property": ["r²SCAN single point with electric field gradients (9 atoms, 320 k-points): 20 s on 4 vCPUs (Intel Xeon)."]}}